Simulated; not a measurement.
{"capacitor": "A film of wurtzite AlN (0001), 8 cation planes thick, at the polar bulk's lattice, between TiC(110) electrodes", "model": "It's a periodic stack at 0 K, which starts as one domain with abrupt, coherent interfaces, though the search may move their outermost anions. One slab of the electrode joins the film's top to the next image's bottom, which shorts the capacitor. The cell's area is 83.3 Å², each plane has 10 of the film's cations, and the electrodes are strained onto it. Unless a change is named, the film starts stoichiometric, in whole bilayers. Polarisation is counted from the flat, layered form's, so it points to the metal-polar face.", "method": "Plane-wave PAW DFT in VASP 6.6.1 at 520 eV, with 2 irreducible k-points, Gaussian smearing of 0.15 eV and no spin. For each face the learned potential PET-MAD proposed structures, from a basin-hopping search of the registry and the outermost atoms' places, at one orientation of the electrode. Where it found several low ones, they were ranked by three DFT steps each, in a film of 6 cation planes whose middle was held as in the bulk. The whole stack's atoms and its third cell vector were then relaxed in r²SCAN+rVV10, with PET-MAD proposing the steps. Every other method is a single point on that structure. A barrier is the distance from the Fermi level to the film's band edge, extrapolated to its outermost cations along the straight line of the electrostatic potential at its middle's atoms, whose slope is the field. In a polar (001) fluorite that line is fitted with a tail from each face, which falls to 31% a plane, so its field is the one that the middle would have without the faces' distortions. r²SCAN+rVV10's edges are those of a crystal that repeats the film's middle, on a Γ-centred mesh and without spin–orbit coupling. Each other method's edges are those, moved by its difference from r²SCAN+rVV10 in the bulk. r²SCAN+rVV10, PBEsol, LDA and RPBE, whose gaps are too small, are each self-consistent in the whole stack, as is TASK, whose gap is wider. The values with HSE06's edges keep r²SCAN+rVV10's potential and Fermi level in the stack. The polarisation is the Berry phase of the crystal that repeats the middle, and the displacement field adds the electrons' response to the film's field, by PBEsol's optical permittivity. A layer's offset is null where it lacks a fifth or more of the bulk's anions. A contact is a pair within 1.2 times the sum of its covalent radii, and isn't a bond where anions lie between two metals.", "known_errors": "These ideal interfaces miss our marks against measured ones, which are rough, oxidised and full of defects. Our 52 barriers with HSE06's edges are a mean of 0.6 eV (28%) off, counting three that we couldn't calculate as wholly wrong, and their changes between electrodes 0.47 eV (94%), with 71% of signs right. In GaN the Fermi level always came out too near the valence band, by up to 1.2 eV. In our own tests, HSE06 in the whole stack differed from its edges alone by a mean of 0.15 eV, and by up to 0.7 (25%). An electrode twice as thick moved two stacks' barriers by up to 0.07 eV (3%), and Quantum ESPRESSO matched VASP's PBEsol barriers to a mean of 0.01 eV (under 1%). The barriers' changes on switching also miss our mark. Eight are a mean of 0.7 eV (130%) from measured ones, which is worse than guessing no change. SrRuO₃'s screening length on BaTiO₃ is 2.1 and 3.4 times two measured ones. An electrode twice as thick moved two stacks' changes by 0.05 eV (14 and 10%). Faces of nearly the same energy can have very different barriers, and the search can miss a lower one. Between HfO₂, Hf₀.₅Zr₀.₅O₂ and ZrO₂ on one electrode, beyond the usual shift between those films, 30% of the barriers differed by over 0.25 eV (14% of their mean), and the worst by 2.5 eV, which can reverse the change on switching. So such a difference may come from the face that was found, and not from the film or electrode.", "numerical_checks": "The relaxation took 4 DFT points, and left a largest force of 0.025 eV/Å. A single point with spin ended with moments of up to 0.22 µB, on Ti, and an energy 0.012 eV a cell lower. A finer k-mesh moves PBEsol's barriers by up to 0.010 eV (0.2% of its gap), and the voltage across the film from -0.394 to -0.385 V (by 2%). Spin moves r²SCAN+rVV10's barriers by up to 0.051 eV (1.0% of its gap), and the voltage across the film from -0.418 to -0.371 V (by 11%).", "doubts": ["Some of these results are doubtful; see the notes after them."], "the_film's_bulk": {"lattice": "stress-free", "atoms_in_its_cell": 4, "that_cell's_r²SCAN+rVV10_edges_A": [3.101, 3.101, 4.968], "angles_deg": [90.0, 90.0, 120.0], "gaps_eV": {"r²SCAN+rVV10": 4.93, "PBEsol": 4.22, "LDA": 4.32, "RPBE": 4.34, "TASK": 6.01, "HSE06": 5.67}, "the_polar_phase's_r²SCAN+rVV10_polarisation_across_the_film_uC_per_cm2": 135.2, "its_PBEsol_optical_permittivity": 4.7}, "the_electrodes": {"crystal": "rock-salt TiC", "face": "TiC(110)", "r²SCAN+rVV10_bulk_a_b_c_A": [4.319, 4.319, 4.319], "principal_strains_to_fit_the_film_percent": [3.6, 1.5], "atomic_planes": 6, "atoms_in_its_first_plane": {"C": 6, "Ti": 6}}, "on_switching": {"about": "The downward state is the upward one inverted. Each polarity has its own lowest interfaces, so these include any change in their bonding or registry, which a real electrode may not follow. The effective screening length is ε₀ times the barrier's change over the displacement field's, and is negative where that bonding outweighs the imperfect screening.", "either_electrode": {"electron_barrier_with_the_polarisation_pointing_away_less_towards_it_eV": {"r²SCAN+rVV10": 0.42, "PBEsol": 0.39, "LDA": 0.41, "RPBE": 0.39, "TASK": 0.47, "the_methods_agree_in_sign": "yes", "PBEsol_on_a_finer_k-mesh": 0.39, "r²SCAN+rVV10_with_spin": 0.37}, "r²SCAN+rVV10_effective_screening_length_A": 0.014}}, "polarised_upwards": {"outcome": "It stays polar, with 99% of the bulk's polarisation across its middle.", "between_the_outermost_cation_planes_A": 17.4, "barriers_at_the_bottom_and_top_eV": {"HSE06's edges on r²SCAN+rVV10's line-up": {"for_electrons": [2.74, 2.32], "for_holes": [2.92, 3.34]}, "r²SCAN+rVV10": {"for_electrons": [2.64, 2.22], "for_holes": [2.27, 2.69]}, "PBEsol": {"for_electrons": [2.22, 1.83], "for_holes": [1.99, 2.38]}, "LDA": {"for_electrons": [2.33, 1.92], "for_holes": [1.97, 2.39]}, "RPBE": {"for_electrons": [2.3, 1.9], "for_holes": [2.03, 2.42]}, "TASK": {"for_electrons": [3.39, 2.93], "for_holes": [2.6, 3.07]}, "PBEsol_on_a_finer_k-mesh": {"for_electrons": [2.22, 1.84], "for_holes": [1.98, 2.37]}, "r²SCAN+rVV10_with_spin": {"for_electrons": [2.65, 2.28], "for_holes": [2.27, 2.64]}}, "upward_field_in_the_film_MV_per_cm": {"r²SCAN+rVV10": -2.4, "PBEsol": -2.3, "LDA": -2.4, "RPBE": -2.3, "TASK": -2.7}, "r²SCAN+rVV10_in_the_middle": {"upward_polarisation_of_its_structure_at_no_field_uC_per_cm2": 133.9, "upward_displacement_field_uC_per_cm2": 132.9, "strain_across_the_film_percent": -0.1}, "r²SCAN+rVV10_cation_planes_from_the_bottom": {"height_A": [0.0, 2.49, 4.97, 7.45, 9.93, 12.41, 14.89, 17.4], "cations'_offset_above_their_layer's_anions_A": [0.77, 0.58, 0.58, 0.58, 0.58, 0.58, 0.58, 0.6], "that_offset_in_the_bulk_A": [0.59, 0.59, 0.59, 0.59, 0.59, 0.59, 0.59, 0.59], "states_at_the_Fermi_level_per_eV_and_cation": [0.006, 0.00032, 3.6e-05, 8.6e-06, 5.6e-05, 0.00034, 0.0044, 0.02], "cations'_mean_Bader_charge_e": [2.38, 2.4, 2.4, 2.4, 2.4, 2.4, 2.39, 2.25]}, "r²SCAN+rVV10_interfaces": {"bottom": {"outermost_cations_to_the_electrode's_first_plane_A": 2.24, "that_plane's_buckling_A": 1.62, "outermost_non-metals'_heights_beyond_those_cations_A": {"N": [0.38, 0.4, 0.55, 0.56, 0.57, 0.59, 0.65, 0.68, 0.69, 2.68]}, "contacts_from_the_film_to_the_electrode": [{"pair": "N–C", "per_nm2": 2.4, "shortest_and_mean_A": [1.44, 1.48]}, {"pair": "N–Ti", "per_nm2": 14.4, "shortest_and_mean_A": [1.98, 2.18]}, {"pair": "Al–C", "per_nm2": 4.8, "shortest_and_mean_A": [2.01, 2.1]}, {"pair": "Al–Ti", "per_nm2": 14.4, "shortest_and_mean_A": [2.59, 2.98]}], "this_face_has_reacted": "The electrode took 1 of the film's N in each cell, against 10 of its cations in a plane.", "Bader_charge_of_the_electrode's_nearer_half_e_per_nm2": 3.54, "outermost_non-metals'_mean_Bader_charges_e": {"N": -2.1}, "search": "PET-MAD relaxed 192 structures, and DFT tried 4. In J/m² over the chosen one they had 0.00, 0.10, 0.11, 0.13 in r²SCAN+rVV10, roughly, and 0.00, 0.09, 0.12, 0.16 on PET-MAD."}, "top": {"outermost_cations_to_the_electrode's_first_plane_A": 2.09, "that_plane's_buckling_A": 0.43, "outermost_non-metals'_heights_beyond_those_cations_A": {"N": [-0.77, -0.76, -0.73, -0.73, -0.66, -0.54, -0.53, -0.48, -0.45, -0.34]}, "contacts_from_the_film_to_the_electrode": [{"pair": "Al–C", "per_nm2": 9.6, "shortest_and_mean_A": [1.99, 2.15]}, {"pair": "N–Ti", "per_nm2": 1.2, "shortest_and_mean_A": [2.58, 2.58]}, {"pair": "Al–Ti", "per_nm2": 21.6, "shortest_and_mean_A": [2.6, 2.95]}], "Bader_charge_of_the_electrode's_nearer_half_e_per_nm2": -5.3, "outermost_non-metals'_mean_Bader_charges_e": {"N": -2.38}, "search": "PET-MAD relaxed 192 structures, and DFT tried 4. In J/m² over the chosen one they had 0.00, 0.00, 0.28, 0.08 in r²SCAN+rVV10, roughly, and 0.00, 0.02, 0.13, 0.15 on PET-MAD."}}, "r²SCAN+rVV10_structure": {"formula": "N80Al80C36Ti36", "cell_A": [[0.0, 5.371, 0.0], [-15.503, 0.0, 0.0], [-6.19, -1.364, 29.399]], "only_these_atoms_are_printed": "those from 0.7 Å inside the outermost cations' planes to 3.7 Å outside", "atoms_x_y_z_A": "N -11.33 3.32 -2.68; Ti -10.19 1.69 -2.53; C -6.48 1.53 -2.52; Ti -7.57 3.50 -2.51; Ti -15.20 3.17 -2.50; Ti -5.03 5.27 -2.49; C -8.62 0.04 -2.42; Ti -2.53 1.77 -2.41; Ti -12.59 4.97 -2.39; C -14.05 1.52 -2.25; C -3.44 3.60 -2.17; C -7.53 0.83 -1.82; C -13.87 0.90 -0.91; N -3.15 3.44 -0.69; N -1.60 0.89 -0.68; N -10.83 0.95 -0.65; N -0.03 3.56 -0.59; N -6.26 3.60 -0.57; N -4.62 0.74 -0.56; N -9.21 3.42 -0.55; N -12.41 3.76 -0.40; N -7.64 0.89 -0.38; Al -9.30 5.27 -0.19; Al -0.01 0.02 -0.15; Al -4.75 2.58 -0.10; Al -10.87 2.76 -0.03; Al -3.06 5.29 -0.02; Al -13.88 2.75 -0.01; Al -1.52 2.63 0.02; Al -12.33 0.13 0.13; Al -6.14 5.29 0.16; Al -7.73 2.69 0.18; N -10.80 2.72 16.74; N -3.09 0.01 16.86; N -6.19 5.32 16.87; N -7.76 2.73 16.92; N -12.43 5.36 16.95; Al -10.77 0.87 16.96; N -1.52 2.62 17.06; Al -4.65 0.94 17.21; Al -15.38 3.60 17.23; Al -6.05 3.46 17.37; Al -9.37 3.77 17.38; Al -14.10 0.99 17.44; Al -12.37 3.45 17.48; Al -7.72 0.91 17.54; Al -1.44 0.68 17.65; Al -3.17 3.64 17.76; C -4.75 3.06 19.27; C -15.00 1.09 19.29; C -9.80 4.54 19.30; C -2.11 4.73 19.35; C -12.46 2.92 19.40; C -7.33 1.13 19.49; Ti -0.87 2.92 19.54; Ti -3.42 1.09 19.63; Ti -13.77 4.67 19.63; Ti -5.99 4.83 19.64; Ti -11.22 1.19 19.65; Ti -8.51 2.88 19.70; Ti -0.82 0.23 20.83; C -2.14 2.04 20.87; Ti -13.77 2.03 20.88; C -15.06 3.80 20.89; Ti -3.41 3.83 20.89; C -12.46 0.22 20.90; Ti -11.14 3.81 20.91; C -9.86 2.00 20.95; C -4.70 0.27 20.96; Ti -8.58 0.22 20.96; C -7.26 3.83 20.96; Ti -5.99 2.07 20.96"}}, "notes_on_the_results": {"doubts": ["In this stack, the bottom electrode's plane 1, counted from the film, rearranged, with atoms 1.3 Å (rms) from its crystal's sites.", "In this stack, the bottom face reacted in the search and isn't abrupt, as the electrode took 1 of the film's N in each cell, against 10 of its cations in a plane."]}, "run_times": ["r²SCAN+rVV10 relaxation of the film's bulk crystal in VASP (4 atoms): 126 s on 32 vCPUs (AMD EPYC).", "r²SCAN+rVV10, PBEsol, LDA, RPBE, TASK band edges of the film's bulk crystal in VASP (4 atoms): 22 s on 32 vCPUs (AMD EPYC).", "HSE06 band edges of the film's bulk crystal in VASP (4 atoms): 49 s on 32 vCPUs (AMD EPYC).", "r²SCAN+rVV10 Berry phases and PBEsol optical permittivity of the film's bulk crystal in VASP (4 atoms): 206 s on 32 vCPUs (Intel Xeon).", "r²SCAN+rVV10 relaxation of an electrode's bulk crystal in VASP (8 atoms): 642 s on 16 vCPUs (AMD EPYC).", "search for an interface's structure with the learned potential PET-MAD, 2 runs (152 atoms): 713 to 922 s each on 32 vCPUs (AMD EPYC).", "first relaxation of a capacitor with the learned potential PET-MAD, 8 runs (192 to 232 atoms): 28 to 43 s each on 8 vCPUs (AMD EPYC, Intel Xeon).", "r²SCAN+rVV10 relaxation of a capacitor in VASP, with steps from PET-MAD, 8 runs (192 to 232 atoms): 2,084 to 3,421 s each on 32 vCPUs (AMD EPYC, Intel Xeon).", "r²SCAN+rVV10 single point of a capacitor in VASP, with Bader charges by critic2 (232 atoms): 965 s on 32 vCPUs (Intel Xeon).", "PBEsol, LDA, RPBE single points of a capacitor in VASP (232 atoms): 1,676 s on 32 vCPUs (AMD EPYC).", "PBEsol single point of a capacitor in VASP (232 atoms): 1,246 s on 32 vCPUs (Intel Xeon).", "r²SCAN+rVV10 single point of a capacitor with spin in VASP (232 atoms): 3,476 s on 32 vCPUs (AMD EPYC).", "TASK single point of a capacitor in VASP (232 atoms): 1,331 s on 32 vCPUs (AMD EPYC).", "r²SCAN+rVV10 band edges and Berry phase of a crystal that repeats the film's middle in VASP (4 atoms): 56 s on 32 vCPUs (Intel Xeon)."]}